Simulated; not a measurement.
{"formula": "TiCo10B3", "space_group": "Fm-3m", "property": "orbital make-up of the electronic states", "method": {"name": "r²SCAN, with Löwdin's projections of the states", "program": "our DFT code", "known_error": "In our tests on 61 crystals, our DFT code and VASP agreed within 0.05 eV on a centre and 1 point on a share nine times in ten, but another choice of orbitals often changes a share by 10 to 60% of itself, and typically moves a centre by 0.1 eV, or by 0.3 for an early metal's d and 0.7 for a metal's p."}, "notes": ["Our DFT code projects the states on free atoms' orbitals, made orthogonal by Löwdin's method, and our own script averages over energy, so counts and shares are approximate.", "A shell's centre is the mean energy of the middle 80% of its filled states, over all its element's atoms, and its marks are the means around their 10% and 90% points. Its count includes its share of the bonds, so a formally empty shell has one too.", "Energies are from the Fermi level, and states are counted down to −12 eV, or −17 for Ti 3d and B 2p. A shell may have gaps between its marks, so its centre is a mean and needn't be a level. Weight in a distant band can pull a mark far out, and the centre too.", "Densities of states are of both spins, and are converged to about 5%, except beside narrow peaks and in dips. Those at the Fermi level are averaged over about 0.1 eV, so beside a steep edge they take in its tail.", "The rest of the states lies in shells that aren't named, such as most elements' outer s, or in no orbital, as between the atoms. Most metals' empty p shells aren't projected on, so their neighbours' counts and shares take in part of that weight.", "The remaining notes are on the crystal's structure and ground state.", "r²SCAN puts the magnetic metals Cr, Fe and Co too low in energy beside many of their compounds, so one that has been made can seem unstable, most of all where that element is among its competing phases.", "r²SCAN can give a metal moments that are too large, or that the real one lacks, and can choose the wrong order."], "values": {"filled_shells": {"Ti 3d": {"electrons_per_atom": 2.9, "centre_eV": -2.43, "lower_mark_eV": -4.7, "upper_mark_eV": -0.7}, "Co 3d": {"electrons_per_atom": 7.8, "centre_eV": -2.41, "lower_mark_eV": -4.6, "upper_mark_eV": -0.6}, "B 2p": {"electrons_per_atom": 2.9, "centre_eV": -4.53, "lower_mark_eV": -6.6, "upper_mark_eV": -1.9}}, "states_at_the_fermi_level_per_eV_per_atom": 0.75, "mean_states_per_eV_per_atom_in_ranges_from_the_fermi_level": {"−1.5 to 0 eV": 1.2, "−0.3 to 0 eV": 1.15, "0 to 0.3 eV": 0.48, "0 to 1.5 eV": 0.66}, "shares_at_the_fermi_level_percent": {"Co 3d": 82, "B 2p": 5, "Ti 3d": 4, "the rest": 9}, "states_at_the_fermi_level_per_eV_per_atom_of_its_element": {"Ti 3d": 0.42, "Co 3d": 0.86, "B 2p": 0.18}}, "structure": {"cell": {"a": 10.363}, "sites": [["Ti", "8c", 0.25, 0.25, 0.25], ["Co", "32f", 0.3825, 0.3825, 0.3825], ["Co", "48h", 0, 0.1703, 0.1703], ["B", "24e", 0.2745, 0, 0]], "relaxed_in": "r²SCAN", "starting_structure": "a calculated one from the Alexandria database"}, "ground_state": {"method": "r²SCAN", "program": "our DFT code", "energy_above_hull_meV_per_atom": 91, "magnetic_order": "ferromagnetic"}, "notes_on_the_results": {"notes": ["Within 1.5 eV of the Fermi level the density of states, per eV and atom and averaged over about 0.1 eV, is highest (1.97) at the lower end of that range. Within 1.5 eV of the Fermi level it is lowest (0.45) at +0.15 eV."]}, "run_times": {"this_property": ["Our DFT code, r²SCAN single point with density of states (28 atoms, 6×6×6 k-mesh, 11×11×11 k-mesh for the density of states, spin-polarised): 2.5 min on 16 vCPUs (Intel Xeon)."]}}